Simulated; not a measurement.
{"formula": "NpSb2O6", "space_group": "C2/m", "property": "effective masses", "method": {"name": "r²SCAN+rVV10 without spin–orbit coupling or phonons, as the bare bands' conductivity masses, averaged over each edge's carriers at 300 K", "program": "The DFT code and BoltzTraP2 26.3.1", "known_error": "We have no test on magnets or on bands as narrow as its electrons', whose masses depend strongly on the functional, and whose real carriers often hop as small polarons."}, "notes": ["The layers lie in the ab plane.", "A carrier's mass is the harmonic mean over directions.", "The distance to the next band is the least at one k-point, among the states within 0.1 eV of the edge.", "The masses are averaged over magnetic domains.", "The moments are held in their order, which a real crystal may have lost at 300 K. Another order, even of nearly the same energy, can halve or double a heavy mass.", "Values are capped at 50 mₑ. A heavier mass is only rough, and the interpolation's noise can make it far too light.", "In reality an actinide's 5f bands are much changed by spin–orbit coupling and by correlation, which are left out, so the figures for any edge that is made of them are only a rough guide.", "The remaining notes are on the crystal's structure and ground state.", "A partly filled 5f shell has several states in r²SCAN, and a calculation can end in one that is up to 0.1 eV per atom above the lowest, with another gap and another ranking of the magnetic orders.", "The ground state's moments on neptunium are the spins alone, without the orbital moments that spin–orbit coupling brings. The real moments on neptunium, and their order, may be quite different, or they may vanish.", "r²SCAN puts the filled 5f levels of neptunium too high and the empty ones too low, so the real gap may be much wider than r²SCAN's, as it was by 1.5 to 2 eV in our tests of three dioxides.", "With spin–orbit coupling a gap in r²SCAN+rVV10 is usually too narrow, so it needn't be nearer the real one than the gap without.", "r²SCAN+rVV10 can choose the wrong magnetic order, or give one to a crystal that really has none."], "caution": "Some of these results are doubtful; see the notes after them.", "structure": {"cell": {"a": 13.648, "b": 3.953, "c": 5.055, "beta": 104.21}, "sites": [["Np", "2a", 0, 0, 0], ["Sb", "4i", 0.3092, 0, 0.2633], ["O", "4i", 0.0815, 0, 0.3368], ["O", "4i", 0.1971, 0, 0.9032], ["O", "4i", 0.4308, 0, 0.123]], "relaxed_in": "r²SCAN+rVV10", "starting_structure": "a guess, made by putting other elements into another crystal's structure, and relaxing or resizing it with learned potentials"}, "values": {"electron_mass_mₑ": "over 50", "electron_masses_by_direction_mₑ": {"along b": "over 50", "at 23° from [10−1]": "over 50", "at 27° from [101]": "over 50"}, "electron_mass_within_layers_mₑ": "over 50", "electron_density_of_states_mass_mₑ": 29, "effective_density_of_conduction_states_at_300_K_per_cm3": 3.8e+21, "distance_to_the_next_conduction_band_of_its_spin_eV": 0.26, "hole_mass_mₑ": 1.2, "hole_masses_by_direction_mₑ": {"at 22° from [10−1]": 0.79, "along b": 1.3, "at 29° from [101]": 2.5}, "hole_mass_within_layers_mₑ": 1.2, "hole_density_of_states_mass_mₑ": 1.3, "effective_density_of_valence_states_at_300_K_per_cm3": 3.8e+19, "distance_to_the_next_valence_band_of_its_spin_eV": 0.25}, "ground_state": {"method": "r²SCAN+rVV10", "program": "dft", "energy_above_hull_meV_per_atom": 123, "magnetic_order": "antiferromagnetic", "kind_of_order_is_decided_in_this_method": false}, "notes_on_the_results": {"notes": ["Electrons: 54 mₑ along b, 70 at 23° from [10−1] and 250 at 27° from [101], with a harmonic mean of 81. Within the layers the mass runs from 54 mₑ along b to 100 along a, with a harmonic mean of 71. Their density-of-states mass, with all bands and valleys, is 28.6 mₑ. At the edge's own wavevector, the next band of its spin lies 0.42 eV higher. Among the states within 0.1 eV of the edge, that vertical distance falls to about 0.26 eV.", "The gap of these bands, 0.90 eV, is well under HSE06's, 2.01, so their edges may be other states than the real ones, or have other shapes.", "The magnetic cell is twice as large as the crystal's primitive cell. That folds the bands, so the next band can be the same one, brought from another wavevector.", "The remaining notes are on the crystal's structure and ground state.", "The magnetic order is undecided, since the lowest states are too close to rank with confidence.", "The gap depends on the order: in r²SCAN+rVV10 and on the same k-points, another state, with a net moment of 1.0 μB per formula unit, has a gap that is 0.22 eV narrower."]}, "run_times": {"this_property": ["r²SCAN+rVV10 single point with band energies, 6 runs (18 atoms, 168 k-points, spin-polarised): from 3.5 min (bands at 320 k-points) to 4.5 min (bands at 304 k-points) on 16 vCPUs (AMD EPYC), summing to 24 min.", "BoltzTraP2, band interpolation and Boltzmann transport (18 atoms, 14 bands, 655 irreducible k-points): 14 s on 4 vCPUs (AMD EPYC).", "Together these used 6.4 vCPU-hours."]}}